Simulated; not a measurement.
{"material": "amorphous Hf₇₆Al₂₄ oxide", "family": "amorphous high-κ oxides", "design": {"base": "Hf", "second": "Al", "second_percent": 24, "third": null, "third_percent": 0, "fourth": null, "fourth_percent": 0, "nitrogen": 0}, "nominal_atomic_percent": {"Al": 8.33, "Hf": 26.39, "O": 65.28}, "method": "One cell of this glass, which learned potentials quenched from the melt and DFT then relaxed. One cell's values scatter about the glass's. Springs kept the hot anions from pairing. So fast a quench leaves more disorder than a real glass has, and the composition may really crystallise or unmix. VASP then calculated the cells in r²SCAN+rVV10 at one k-point, without spin. A cell counts as relaxed if no force is over 0.15 eV/Å. A learned potential proposes how the ions follow a strain or a field, and directions in which it slides are pinned. That can leave one cell's modulus a fifth too high. The moduli are Voigt's averages, an upper bound. Neighbours are counted within 1.32 times the cation's usual distance to its three nearest anions, and their means are over the cations. The mean bond length averages each kind of bond's median. The formation energy is from the elements' crystals and molecules, whose runs had their own cutoff and k-meshes, with no correction. The electrons' responses are plain r²SCAN's. The spectrum is of independent electrons on a finer mesh, with the empty bands raised by HSE06's shift. Tauc's line is fitted where α is 30,000 to 200,000 per cm, and no gap is given where it ends well below the cells' lowest transitions. The index is at 633 nm, from ε∞ in a finite field, with that spectrum's dispersion.", "check_against_measurements": {"summary": "Against measurements on dense films and bulk glasses of oxides and oxynitrides, this method's mean error, and its root-mean-square error in a change, were: density 1% low and 5% (45 cases); Young's modulus 18% low and 21% (29 cases); index 1% high and 3% (34 cases); dielectric constant κ 3% low and 37% (76 cases); Tauc gap 13% low and 23% (31 cases, and 1 with no value). Over amorphous materials of all sorts, they were 1% high and 2% for 50 bond lengths, and 1% high and 13% for 53 coordination numbers. No formation energy or thermal conductivity was compared.", "properties": {"density": {"bar": "met", "least_change_taken_as_resolved": "12%"}, "Young's modulus": {"bar": "missed, with an error in a change of 21% (23% among films), against a bar of 11% and 64% for predicting no change", "least_change_taken_as_resolved": "26%"}, "refractive index": {"bar": "missed, with an error in a change of 4.1% among films, against a bar of 3.5% and 19% for predicting no change", "least_change_taken_as_resolved": "7%"}, "dielectric constant κ": {"bar": "missed, with an error in a change of 37% (45% among films), against a bar of 15% and 90% for predicting no change", "least_change_taken_as_resolved": "57%"}, "Tauc gap": {"bar": "missed, with an error in a change of 23%, against a bar of 9% and 39% for predicting no change", "least_change_taken_as_resolved": "26%"}, "mean bond length": {"bar": "missed, with an error in a change of 2.7% among films, against a bar of 2% and 22% for predicting no change", "least_change_taken_as_resolved": "4%"}, "mean coordination number": {"bar": "missed, with an error in a change of 13% (15% among films), against a bar of 10% and 69% for predicting no change", "least_change_taken_as_resolved": "17%"}}}, "atoms_in_the_cell": {"Al": 8, "Hf": 26, "O": 64}, "density_g_per_cm3": 7.935, "youngs_modulus_gpa": 134.246, "mean_coordination": 5.765, "mean_bond_length_angstrom": 2.055, "formation_energy_ev_per_atom": -3.598, "static_dielectric_constant": 14.389, "refractive_index": 1.972, "tauc_gap_ev": 5.602, "bulk_modulus_gpa": 117.804, "shear_modulus_gpa": 51.236, "electronic_dielectric_constant": 3.785, "hse06_gap_between_levels_at_gamma_ev": 5.647, "failures": [], "structure_from_the_learned_potential": {"cubic_cell_side_angstrom": 10.749, "positions_angstrom": {"Al": [[6.492, 6.452, 10.696], [3.7, 2.028, 2.829], [2.37, 5.851, 6.569], [5.139, 10.502, 9.922], [1.326, 8.282, 4.644], [3.954, 5.42, 0.152], [4.185, 1.63, 7.751], [1.639, 0.175, 6.423]], "Hf": [[5.774, 4.115, 2.626], [8.242, 9.599, 10.075], [1.084, 9.187, 9.367], [0.074, 1.13, 2.601], [2.841, 5.844, 3.446], [7.263, 1.603, 1.288], [4.318, 7.752, 8.144], [1.139, 3.268, 4.656], [1.134, 4.648, 0.956], [7.039, 6.51, 4.465], [9.03, 4.34, 2.924], [9.471, 8.096, 6.964], [4.938, 4.623, 5.887], [2.757, 9.903, 1.331], [9.733, 2.583, 10.382], [9.833, 6.03, 9.486], [6.313, 1.731, 5.534], [8.739, 4.372, 6.461], [4.181, 10.113, 4.936], [0.888, 3.505, 7.912], [6.675, 9.607, 6.951], [8.371, 9.581, 4.106], [0.099, 8.179, 1.651], [5.996, 9.234, 1.883], [2.426, 1.953, 10.234], [9.623, 1.065, 7.339]], "O": [[2.097, 10.707, 10.195], [7.324, 10.562, 2.526], [4.121, 9.5, 2.98], [4.945, 8.66, 6.285], [8.679, 10.242, 6.418], [0.937, 2.544, 0.913], [6.956, 8.108, 0.477], [7.994, 5.934, 10.022], [7.754, 2.719, 10.532], [3.163, 1.144, 1.367], [4.827, 6.591, 9.785], [4.351, 1.226, 9.481], [3.711, 3.857, 2.922], [4.06, 6.012, 7.123], [0.909, 10.094, 2.181], [0.173, 4.321, 9.76], [1.918, 1.789, 3.567], [0.756, 1.753, 6.281], [0.43, 10.244, 7.557], [9.474, 3.12, 8.075], [7.788, 8.036, 5.68], [6.755, 5.385, 6.264], [5.038, 2.877, 6.805], [10.03, 9.198, 0.006], [6.442, 10.445, 5.014], [2.103, 9.811, 5.064], [9.374, 1.208, 1.162], [5.403, 2.246, 1.887], [0.04, 6.425, 0.578], [2.755, 4.473, 5.406], [8.885, 0.511, 9.092], [1.127, 4.765, 3.108], [6.667, 10.738, 0.054], [2.542, 8.366, 8.278], [6.585, 8.163, 3.414], [5.962, 0.708, 7.298], [1.434, 5.436, 7.916], [6.021, 3.494, 4.565], [10.19, 2.843, 3.699], [1.552, 7.61, 3.027], [2.861, 5.993, 1.428], [9.295, 8.325, 2.853], [7.967, 8.675, 8.365], [1.805, 8.395, 0.339], [9.186, 6.065, 7.472], [7.65, 2.992, 2.71], [10.546, 7.751, 8.674], [7.341, 5.54, 2.712], [5.511, 9.298, 8.706], [4.5, 9.44, 0.42], [5.554, 5.201, 0.877], [9.739, 0.209, 3.948], [2.726, 2.667, 8.218], [9.786, 4.147, 1.148], [8.85, 5.396, 4.705], [3.356, 0.425, 6.715], [0.547, 1.832, 9.188], [10.529, 8.263, 5.372], [0.014, 4.174, 6.094], [8.177, 2.307, 6.073], [2.864, 4.057, 10.589], [2.327, 6.971, 5.25], [4.968, 5.85, 4.101], [4.503, 1.244, 4.299]]}}, "structure_relaxed_by_dft": {"cubic_cell_side_angstrom": 10.716, "positions_angstrom": {"Al": [[6.497, 6.422, 10.649], [3.677, 2.018, 2.836], [2.341, 5.849, 6.564], [5.123, 10.454, 9.902], [1.3, 8.274, 4.606], [3.954, 5.408, 0.139], [4.189, 1.613, 7.728], [1.629, 0.165, 6.394]], "Hf": [[5.756, 4.101, 2.618], [8.209, 9.572, 10.053], [1.084, 9.174, 9.339], [0.079, 1.134, 2.573], [2.831, 5.846, 3.439], [7.241, 1.593, 1.297], [4.316, 7.734, 8.11], [1.121, 3.27, 4.633], [1.139, 4.623, 0.953], [7.011, 6.496, 4.47], [9.004, 4.353, 2.905], [9.477, 8.112, 6.95], [4.902, 4.612, 5.875], [2.748, 9.851, 1.344], [9.683, 2.569, 10.337], [9.847, 5.998, 9.427], [6.294, 1.735, 5.51], [8.689, 4.374, 6.461], [4.178, 10.074, 4.933], [0.894, 3.485, 7.884], [6.672, 9.575, 6.934], [8.364, 9.542, 4.109], [0.088, 8.145, 1.625], [5.979, 9.202, 1.884], [2.421, 1.937, 10.208], [9.583, 1.082, 7.306]], "O": [[2.095, 10.669, 10.18], [7.315, 10.525, 2.522], [4.105, 9.461, 2.981], [4.943, 8.617, 6.262], [8.661, 10.207, 6.393], [0.939, 2.52, 0.92], [6.947, 8.076, 0.476], [8.0, 5.914, 9.971], [7.707, 2.711, 10.493], [3.156, 1.126, 1.378], [4.837, 6.573, 9.744], [4.337, 1.206, 9.458], [3.69, 3.845, 2.939], [4.027, 6.002, 7.109], [0.888, 10.05, 2.171], [0.196, 4.28, 9.732], [1.91, 1.772, 3.572], [0.747, 1.74, 6.267], [0.409, 10.178, 7.51], [9.439, 3.122, 8.067], [7.77, 8.012, 5.68], [6.724, 5.375, 6.272], [5.01, 2.866, 6.773], [10.006, 9.178, 10.715], [6.438, 10.416, 5.002], [2.096, 9.785, 5.036], [9.335, 1.179, 1.138], [5.378, 2.233, 1.895], [0.055, 6.389, 0.569], [2.729, 4.466, 5.411], [8.839, 0.508, 9.054], [1.111, 4.768, 3.096], [6.637, 10.703, 0.072], [2.545, 8.363, 8.239], [6.55, 8.143, 3.423], [5.93, 0.706, 7.27], [1.388, 5.44, 7.905], [6.019, 3.509, 4.56], [10.156, 2.84, 3.659], [1.556, 7.602, 2.996], [2.875, 5.975, 1.426], [9.246, 8.269, 2.828], [7.974, 8.655, 8.337], [1.8, 8.354, 0.325], [9.176, 6.063, 7.437], [7.628, 2.996, 2.702], [10.537, 7.728, 8.65], [7.315, 5.536, 2.706], [5.527, 9.265, 8.685], [4.483, 9.385, 0.415], [5.55, 5.185, 0.869], [9.708, 0.223, 3.927], [2.724, 2.652, 8.19], [9.76, 4.12, 1.131], [8.813, 5.372, 4.703], [3.342, 0.407, 6.704], [0.537, 1.8, 9.149], [10.448, 8.301, 5.286], [0.001, 4.152, 6.076], [8.16, 2.294, 6.063], [2.865, 4.039, 10.557], [2.272, 6.956, 5.239], [4.935, 5.847, 4.099], [4.499, 1.241, 4.294]]}}, "run_times": ["melt and quench on the learned potential PET-MAD-S 1.6 (with VASP's single points, to correct its pressure), 5 runs (98 atoms): 4,718 to 8,728 s each on 4 vCPUs (AMD EPYC, Intel Xeon).", "r²SCAN+rVV10 relaxation in VASP, 6 runs (98 atoms): 224 to 883 s each on 16 vCPUs (AMD EPYC, Intel Xeon).", "r²SCAN response to a field in VASP, 4 runs (98 atoms): 670 to 1,563 s each on 16 vCPUs (AMD EPYC, Intel Xeon).", "r²SCAN+rVV10 force constants in VASP, 4 runs (98 atoms): 545 to 788 s each on 16 vCPUs (AMD EPYC, Intel Xeon).", "r²SCAN+rVV10 elastic constants in VASP, 6 runs (98 atoms): 684 to 1,573 s each on 16 vCPUs (AMD EPYC, Intel Xeon).", "HSE06 levels in VASP, 4 runs (98 atoms): 147 to 276 s each on 16 vCPUs (AMD EPYC).", "r²SCAN optical spectrum in VASP, 4 runs (98 atoms): 454 to 995 s each on 16 vCPUs (AMD EPYC).", "melt and quench on the learned potential PET-MAD-S 1.6 (98 atoms): 4,711 s on 4 vCPUs (AMD EPYC)."]}